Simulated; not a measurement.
{"formula": "Sc4GeBiSe2", "space_group": "P2/m", "property": "plasma frequency and Fermi velocity", "method": {"name": "r²SCAN", "program": "The DFT code and BoltzTraP2 26.3.1", "known_error": "In our tests on 28 metals, its plasma frequencies missed the measured ones by 13% in the median and were mostly too high, most of all in the magnets Fe and FeSn, at 1.7 and 2.6 times the measured."}, "notes": ["BoltzTraP2 interpolated the bands from 846 irreducible k-points. The sums over the Fermi surface are at 300 K, without spin–orbit coupling. The plasma frequency is Drude's, unscreened. All electrons are taken to have one mean free path λ, which isn't calculated. Correlations that make electrons heavier are left out."], "structure": {"cell": {"a": 6.895, "b": 3.966, "c": 6.923, "beta": 109.26}, "sites": [["Sc", "2m", 0.2539, 0, 0.7703], ["Sc", "2n", 0.2429, 0.5, 0.2322], ["Ge", "1a", 0, 0, 0], ["Bi", "1f", 0, 0.5, 0.5], ["Se", "1e", 0.5, 0.5, 0], ["Se", "1g", 0.5, 0, 0.5]], "relaxed_in": "r²SCAN", "starting_structure": "a calculated one from the Alexandria database"}, "values": {"plasma_frequency_eV": 3.42, "rms_fermi_velocity_1e5_m_per_s": 5.76, "resistivity_times_mean_free_path_1e-16_ohm_m2": 24.6, "lowest_plasma_frequency_eV": 3.15, "highest_plasma_frequency_eV": 3.61, "resistivity_times_mean_free_path_along_best_axis_1e-16_ohm_m2": 22.7, "resistivity_times_mean_free_path_along_worst_axis_1e-16_ohm_m2": 27.3}, "ground_state": {"method": "r²SCAN", "program": "dft", "energy_above_hull_meV_per_atom": 62, "magnetic_order": "none"}, "notes_on_the_results": {"notes": ["The plasma frequency is 3.61 eV along b, 3.48 along a and 3.15 normal to the ab plane, with a root mean square of 3.42. On their own k-mesh, these sums have 0.30 states per eV and atom at the Fermi level.", "The resistivity times λ is 22.7 × 10⁻¹⁶ Ω m² along b, 24.3 at 4° from a and 27.3 at 4° from the normal to the ab plane, with a harmonic mean of 24.6."]}, "run_times": {"this_property": ["r²SCAN single point with band energies, 5 runs (8 atoms, 250 k-points): from 9 s (bands at 113 k-points) to 26 s (bands at 846 k-points) on 16 vCPUs (AMD EPYC), summing to 78 s.", "BoltzTraP2, band interpolation and Boltzmann transport, 3 runs (8 atoms, 5 bands): from 4 s (113 irreducible k-points) to 7 s (846 irreducible k-points) on 4 vCPUs (AMD EPYC), summing to 15 s.", "Together these used 22 vCPU-minutes."]}}